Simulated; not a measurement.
{"title": "On α-AlF₃(01-12) at its fivefold site, TiCl₄ hands one Cl to one Al atom that has 1 already, and leaves with one of the surface's halogen atoms", "sort": "barrier of a ligand exchange", "process": "A model of a step in thermal atomic layer etching. Materials and reagents are varied systematically, so this pair needn't be a known or workable etch.", "equation": "F* + TiCl₄ → Cl* + TiFCl₃", "notation": "A star marks what is bound to the surface. Each gas is the one written molecule, though some would condense or form dimers, as those of Al and Ga do strongly.", "surface": "α-AlF₃(01-12) at its fivefold site. The reacting atom is one of the top Al atoms, chosen for its low coordination. Before any exchange it has 5 F as neighbours, of which no F is terminal. Only paths that hand the ligand to that atom were searched. It already carries 1 Cl in place of as many of the surface's F, in the lowest form that a search with the potential and DFT's relaxations found. That state may be metastable, since the learned potential met a form 0.71 eV below its own lowest, in which a ligand was no longer bonded to the reacting atom, and which DFT didn't calculate.", "series": [{"series": "On fluorides and fluorinated surfaces, TiCl₄ hands one Cl to a metal atom that has 1 already, and leaves with one of the surface's halogen atoms", "what_changes": "the surface", "here": "α-AlF₃(01-12) at its fivefold site"}, {"series": "On surfaces of AlF₃, TiCl₄ hands one Cl to a metal atom that has 1 already, and leaves with one of the surface's halogen atoms", "what_changes": "the face or the site", "here": "α-AlF₃(01-12) at its fivefold site"}, {"series": "On α-AlF₃(01-12) at its fivefold site, a reagent hands one Cl to one Al atom that has 1 already, and leaves with one of the surface's halogen atoms", "what_changes": "the reagent", "here": "TiCl₄"}, {"series": "On α-AlF₃(01-12) at its fivefold site, TiCl₄ hands one Cl after another to one Al atom", "what_changes": "the number that the atom has already", "here": 1}], "method": {"slab": "The slab was cut from the crystal, at r²SCAN+rVV10's lattice, as a stoichiometric and nonpolar one whose ending the learned potential PET-MAD chose. Both its sides were relaxed in r²SCAN+rVV10 before its lowest atoms were held. For this record DFT relaxed all but the 56 held atoms of the slab's 192 (Al₄₈ClF₁₄₃), in a periodic cell of 13.87 by 13.87 Å at 88° (1.92 nm²) that is 27.5 Å high.", "dft": "Plane-wave PAW DFT, with a cutoff of 570 eV (around which the plane waves fade out), the Γ point alone, Gaussian smearing of 0.02 eV and a dipole correction. Each gas is one molecule in a box, at the same cutoff. Structures were converged on r²SCAN+rVV10's own forces, to 0.03 eV/Å unless a doubt says otherwise, by our optimiser, in which a learned potential only chooses the next point. Each energy is then a single point with a search for lower electronic states, magnetic ones included. The values in HSE06-D3(BJ), rev-vdW-DF2, RPBE and ωB97M-V are such single points on r²SCAN+rVV10's structures, and not those methods' own minima or saddles. RPBE has no dispersion term, so can put a state that dispersion binds, as it does a large adsorbed molecule, far too high.", "search": "Paths were searched with the potential PET-MAD (PET-MAD-S 1.6, learned from r²SCAN without spin), with D3(BJ) added. From 64 choices of reacting atoms it relaxed 214 poses with the bonds half made, tried to climb from 34 of them to saddles, and drove the bonds from 20 other starts, and found 21 paths, repeats included. The choices were of these sorts: Ti goes to a terminal F that isn't bonded to that Al atom; Ti goes to a bridging F of the same Al atom; Ti goes to a bridging F that isn't bonded to that Al atom. 3 of the lowest paths were then tried in DFT. The record gives one that runs downhill from the gas if there is one, and otherwise the lowest, preferring those without side reactions. A lower path, or another reaction altogether, may exist. Any barrier between the gas and the path's start wasn't searched for in DFT. Where a path's products lie above its saddle, it was ranked mostly by their energy in the potential. The potential also searched for deeper bound states, from about 30 starts in which the ligand had already passed. In r²SCAN+rVV10, none had a rise to the products over 0.1 eV above the path's largest.", "zero_point_terms": "They are harmonic, from the vibrations of 13 atoms at and around the reacting bonds, with all the others held.", "warnings": "The optimiser's points go through the program's interface for dynamics, which can warn of a trajectory's energy whenever the search jumps to an unrelated structure. A real change of electronic state at a given structure shows against its single point, and is then listed as a doubt."}, "known_errors": ["This sort missed our check against the temperatures at which chlorosilanes begin to exchange Cl for F on fluoride powders, which tests only an order. Over 14 cases, the path's highest point over the free reagent in r²SCAN+rVV10 put 16 of 22 like pairs (73%) in the measured order, where the mark was 75% and chance gives 50%. No other reagent or sort of surface was tested. Si(CH₃)₄, which doesn't react, lay above SiCl₄ on 5 of the 5 fluorides that have both values, where the mark was 5 of 6. No single step's measured barrier was found.", "A search with twice the effort and another seed led DFT to a highest saddle or a product over 0.1 eV lower in 8 of 28 repeated cases (by up to 1.19 eV), and to another sort of outcome in 3. On bare oxides alone, it found a lower one in 4 of 7. A finer k-mesh changed 14 cases' energies by 0.003 eV on average (0.4% of their mean size), and by at most 0.01.", "Molecules and crystals passed our check of the changes between like cases, against measured or tabulated enthalpies, which include the vibrations that these energies lack. r²SCAN+rVV10's mean errors, with their shares of the enthalpies' mean size, were 0.17 eV (5%) for 19 sublimations of halides, 0.10 eV (9%) for 13 gaseous dimers and adducts, 0.31 eV (33%) for 9 gas reactions that each exchange two to four F for Cl (half of it from InF₃ alone) and 0.33 eV (35%) for 4 reactions that form gaseous acetylacetonates. In the first two groups its values mostly lie above the enthalpies. On r²SCAN+rVV10's structures the four shares were 4, 8, 50 and 52% in HSE06-D3(BJ); 11, 10, 39 and 46% in rev-vdW-DF2; 43, 42, 41 and 53% in RPBE; 4, 5, 35 and 24% in ωB97M-V.", "Energies are electronic ones, extrapolated to no smearing, with no zero-point, thermal or entropy terms and no spin–orbit coupling. They hold for this slab and coverage, and the slab's size wasn't varied for this case."], "doubts": ["Some of these results are doubtful; see the notes after them."], "reacting_bonds": {"site_and_mechanism": "Ti goes to a terminal F that isn't bonded to that Al atom", "bonds_to_form": ["Cl195–Al16", "Ti193–F177"], "bonds_to_break": ["Ti193–Cl195"]}, "outcome": "No saddle was found on this path. The atoms were dragged into the product's bonding, and fell out of it when they were let go. So as far as it was followed, the step needs only the rise to the products apart. The rest of the way to the gas wasn't calculated.", "values": [{"quantity": "rise with no saddle", "definition": "The energy of the products apart less that of the adsorbed complex. r²SCAN+rVV10 found no saddle on the way. The other methods didn't test for one.", "eV": {"r²SCAN+rVV10": 1.77, "HSE06-D3(BJ)": 1.63, "rev-vdW-DF2": 1.39, "RPBE": 0.1, "ωB97M-V": 1.65}, "agreement": "The slab's 4 methods with dispersion span 0.38 eV, or 21% of r²SCAN+rVV10's value.", "zero_point_term_to_add_eV": {"r²SCAN+rVV10": -0.04}}, {"quantity": "largest rise", "definition": "Each method's own largest rise from one state to a later one, between the reactants and the products, among the states that it calculated. In r²SCAN+rVV10 it's from the adsorbed complex to the products apart.", "eV": {"r²SCAN+rVV10": 1.77, "HSE06-D3(BJ)": 1.63, "rev-vdW-DF2": 1.39, "RPBE": 0.17, "ωB97M-V": 1.65}, "agreement": "The slab's 4 methods with dispersion span 0.38 eV, or 21% of r²SCAN+rVV10's value.", "zero_point_term_to_add_eV": {"r²SCAN+rVV10": -0.04}}, {"quantity": "adsorption energy", "definition": "The energy of the adsorbed complex less that of the reactants apart. It's negative where the gas binds. That state is a chemically bound adduct, with Ti193–F179 formed. Only places near the reacting sites were searched.", "eV": {"r²SCAN+rVV10": -1.64, "HSE06-D3(BJ)": -1.53, "rev-vdW-DF2": -1.25, "RPBE": 0.07, "ωB97M-V": -1.59}, "agreement": "The slab's 4 methods with dispersion agree on the sign, and span 0.39 eV, or 24% of r²SCAN+rVV10's value. RPBE, without dispersion, has the opposite sign to r²SCAN+rVV10.", "zero_point_term_to_add_eV": {"r²SCAN+rVV10": 0.04}}, {"quantity": "reaction energy", "definition": "The energy of the products apart less that of the reactants apart. It's negative where the step releases energy. The surface after was relaxed from this path's end, and may not be in its lowest form.", "eV": {"r²SCAN+rVV10": 0.13, "HSE06-D3(BJ)": 0.1, "rev-vdW-DF2": 0.13, "RPBE": 0.17, "ωB97M-V": 0.06}, "agreement": "The slab's 4 methods with dispersion agree on the sign, and span 0.07 eV, or 54% of r²SCAN+rVV10's value. RPBE, without dispersion, has the same sign as r²SCAN+rVV10.", "zero_point_term_to_add_eV": {"r²SCAN+rVV10": -0.01}}], "notes": ["Once the gas had left, the ligand moved to another atom, from Al16 to Al18.", "DFT also converged a saddle of a proposed path, at -0.75 eV from the reactants apart, which isn't on the path that is given."], "states": {"about": "All of these are r²SCAN+rVV10's, unless a key names another method. An atom's number is its place in the cell, and a bonded neighbour is any atom within about 1.3 times the sum of the covalent radii, which at a saddle can be a mere contact. Energies count from the surface before the step, with any arriving gas far away. A slab's gap and edges are those of the whole thin slab at its k-points, surface states and underside included, so they aren't the material's own. Where a molecule has no bound empty level, its LUMO is a state of its box. The dipole is the whole cell's, and is positive where its positive end is on top.", "in_order": [{"state": "the surface before the step", "is": "a minimum", "bonded_neighbours_Å": {"Al16": "F101 1.74, F103 1.75, F102 1.77, F100 1.78, Cl192 2.20", "F177": "Al18 1.66"}, "bader_charges_e": {"Al16": 2.62, "F177": -0.87}, "gap_eV": {"r²SCAN+rVV10": 6.6, "HSE06-D3(BJ)": 7.66}, "band_edges_from_the_vacuum_eV": {"r²SCAN+rVV10": {"highest_filled": -9.97, "lowest_empty": -3.37}, "HSE06-D3(BJ)": {"highest_filled": -10.78, "lowest_empty": -3.12}}, "dipole_e_Å": 0.05}, {"state": "the arriving gas", "is": "a molecule of TiCl₄", "lengths_Å": {"Ti193–Cl195": 2.17}, "bonded_neighbours_Å": {"Ti193": "Cl194 2.17, Cl197 2.17, Cl196 2.17, Cl195 2.17", "Cl195": "Ti193 2.17"}, "bader_charges_e": {"Ti193": 2.03, "Cl195": -0.51}, "homo_lumo_gap_eV": {"r²SCAN+rVV10": 4.07, "HSE06-D3(BJ)": 5.11}}, {"state": "the adsorbed complex", "is": "a minimum off the path, the lowest that was found with the gas whole, which may lie at another site", "energy_eV": -1.64, "lengths_Å": {"Ti193–Cl195": 2.37, "Ti193–F179": 1.99, "Cl195–Al31": 2.46}, "bonded_neighbours_Å": {"Al31": "F140 1.78, F142 1.78, F139 1.79, F141 1.80, F143 1.81, Cl195 2.46", "F179": "Al36 1.76, Ti193 1.99", "Ti193": "F179 1.99, Cl196 2.15, Cl194 2.16, Cl197 2.36, Cl195 2.37", "Cl195": "Ti193 2.37, Al31 2.46"}, "bader_charges_e": {"Al31": 2.65, "F179": -0.82, "Ti193": 2.11, "Cl195": -0.63, "sum over the atoms from the gas": 0.03}, "gap_eV": {"r²SCAN+rVV10": 3.31, "HSE06-D3(BJ)": 4.39}, "dipole_e_Å": 0.75, "other_bonds_since_the_reactants": "Al31–Cl195, Al34–Cl197 and F179–Ti193 formed"}, {"state": "the path's start", "is": "a minimum", "energy_eV": -1.31, "lengths_Å": {"Cl195–Al16": 2.53, "Ti193–F177": 1.98, "Ti193–Cl195": 2.35}, "other_bonds_since_the_reactants": "Al17–Cl196 and Al29–F176 formed"}, {"state": "the path's end", "is": "no minimum, but the point to which the atoms were dragged", "energy_eV": -0.71, "lengths_Å": {"Cl195–Al16": 2.27, "Ti193–F177": 1.92, "Ti193–Cl195": 3.07}, "other_bonds_since_the_reactants": "Al17–Cl196 and Al29–F176 formed"}, {"state": "the surface after the step", "is": "a minimum", "lengths_Å": {"Cl195–Al16": 3.67}, "bonded_neighbours_Å": {"Al16": "F101 1.75, F103 1.75, F102 1.77, F100 1.78, Cl192 2.20", "Cl195": "Al18 2.14"}, "bader_charges_e": {"Al16": 2.62, "Cl195": -0.81}, "gap_eV": {"r²SCAN+rVV10": 5.3, "HSE06-D3(BJ)": 6.22}, "band_edges_from_the_vacuum_eV": {"r²SCAN+rVV10": {"highest_filled": -8.68, "lowest_empty": -3.38}, "HSE06-D3(BJ)": {"highest_filled": -9.35, "lowest_empty": -3.13}}, "dipole_e_Å": 0.04, "other_bonds_since_the_reactants": "Al18–Cl195 formed"}, {"state": "the leaving gas", "is": "a molecule of TiCl₃F", "lengths_Å": {"Ti193–F177": 1.74}, "bonded_neighbours_Å": {"F177": "Ti193 1.74", "Ti193": "F177 1.74, Cl194 2.18, Cl196 2.18, Cl197 2.18"}, "bader_charges_e": {"F177": -0.59, "Ti193": 2.13}, "homo_lumo_gap_eV": {"r²SCAN+rVV10": 4.17, "HSE06-D3(BJ)": 5.21}}]}, "structures": {"about": "Positions in Å of the reacting groups and the atoms that hold them, with the vacuum along +z. The minima and saddles are r²SCAN+rVV10's. The slab is periodic in its plane, so two bonded atoms may be printed a cell apart.", "the path's start": "Al16 10.95 3.73 14.79; Al17 7.36 0.41 14.70; Al18 10.86 0.21 14.76; F100 12.66 4.08 14.53; F101 10.60 4.12 13.07; F102 9.23 3.47 15.09; F103 11.21 1.99 14.45; F177 10.60 0.51 16.48; Cl192 10.67 5.82 15.91; Ti193 9.68 1.53 17.90; Cl194 10.52 0.45 19.56; Cl195 11.31 3.07 17.21; Cl196 7.86 0.26 17.12; Cl197 8.44 3.02 18.85", "the surface after the step": "Al16 10.94 3.77 14.57; Al17 7.32 0.39 14.53; Al18 10.83 0.37 14.91; F100 12.68 4.09 14.35; F101 10.55 4.22 12.93; F102 9.26 3.38 14.93; F103 11.28 2.07 14.34; Cl192 10.77 5.44 15.99; Cl195 10.50 1.00 16.93"}, "notes_on_the_results": {"doubts": ["By the path's start, Al29–F176 formed too. The equation doesn't show that, and the energies include it.", "The path was followed only to where the leaving halogen is still bonded to the surface, so a saddle may follow, and the rise may be larger.", "In the adsorbed complex, from which the rise with no saddle counts, the gas is bonded to Al31, Al34 and F179 and not to the reacting site. In r²SCAN+rVV10 0.32 eV of that value is its move from there to the path's start."]}, "run_times": ["search for low forms with the learned potential PET-MAD and D3(BJ), 2 runs (192 atoms): 2,365 to 3,221 s each on 16 vCPUs (AMD EPYC).", "r²SCAN+rVV10 relaxation, with the learned potential PET-MAD choosing the steps, 14 runs (192 to 197 atoms): 56 to 360 s each on 16 vCPUs (AMD EPYC, Intel Xeon).", "r²SCAN+rVV10 single point, with a search for lower electronic states, 16 runs (192 to 197 atoms): 77 to 385 s each on 16 vCPUs (AMD EPYC, Intel Xeon, Intel Xeon 6975P-C).", "search for a molecule's low forms with the learned potential OrbMol-v2, 2 runs (5 atoms): 14 to 16 s each on 8 vCPUs (AMD EPYC).", "search for the step's paths with the learned potential PET-MAD and D3(BJ) (197 atoms): 5,474 s on 16 vCPUs (Intel Xeon).", "r²SCAN+rVV10 relaxation of a molecule in the DFT code, with the learned potential PET-MAD choosing the steps, 3 runs (5 atoms): 20 to 22 s each on 8 vCPUs (AMD EPYC).", "r²SCAN+rVV10 single point of a molecule in the DFT code, with a search for lower electronic states, 5 runs (5 atoms): 30 to 44 s each on 8 vCPUs (AMD EPYC).", "r²SCAN+rVV10 search for saddles and their ends in the DFT code, with the learned potential PET-MAD choosing the steps (197 atoms): 3,589 s on 16 vCPUs (Intel Xeon).", "rev-vdW-DF2 single point of a molecule in the DFT code, with a search for lower electronic states, 4 runs (5 atoms): 15 to 27 s each on 8 vCPUs (AMD EPYC).", "RPBE single point of a molecule in the DFT code, with a search for lower electronic states, 4 runs (5 atoms): 8 to 14 s each on 8 vCPUs (AMD EPYC).", "HSE06-D3(BJ) single point of a molecule in the DFT code, with a search for lower electronic states, 2 runs (5 atoms): 21 to 23 s each on 8 vCPUs (AMD EPYC).", "ωB97M-V single point of a molecule in the DFT code, with a search for lower electronic states, 2 runs (5 atoms): 53 to 58 s each on 8 vCPUs (AMD EPYC).", "rev-vdW-DF2 single point, with a search for lower electronic states, 4 runs (192 atoms): 57 to 77 s each on 16 vCPUs (AMD EPYC).", "RPBE single point, with a search for lower electronic states, 4 runs (192 atoms): 40 to 71 s each on 16 vCPUs (AMD EPYC).", "HSE06-D3(BJ) single point, with a search for lower electronic states (192 atoms): 20 s on one H100.", "ωB97M-V single point, with a search for lower electronic states (192 atoms): 40 s on one H100.", "rev-vdW-DF2 single points on 2 structures in the DFT code, with a search for lower electronic states (197 atoms): 202 s on 16 vCPUs (Intel Xeon).", "RPBE single points on 2 structures in the DFT code, with a search for lower electronic states (197 atoms): 337 s on 16 vCPUs (Intel Xeon).", "HSE06-D3(BJ) single points on 2 structures in the DFT code, with a search for lower electronic states (197 atoms): 39 s on one H100.", "ωB97M-V single points on 2 structures in the DFT code, with a search for lower electronic states (197 atoms): 86 s on one H100.", "r²SCAN+rVV10 force constants by finite differences in the DFT code, 3 runs (192 to 197 atoms): 740 to 1,765 s each on 16 vCPUs (AMD EPYC, Intel Xeon).", "r²SCAN+rVV10 force constants by finite differences in the DFT code, 2 runs (5 atoms): 84 to 97 s each on 8 vCPUs (AMD EPYC).", "search for bound states with the learned potential PET-MAD and D3(BJ) (197 atoms): 474 s on 16 vCPUs (AMD EPYC).", "HSE06-D3(BJ) single point, with a search for lower electronic states, 3 runs (192 atoms): 16 to 21 s each on one H200.", "ωB97M-V single point, with a search for lower electronic states, 3 runs (192 atoms): 45 s each on one H200.", "r²SCAN+rVV10 relaxation of a molecule in the DFT code, with the learned potential OrbMol-v2 choosing the steps, 2 runs (5 atoms): 15 to 17 s each on 16 vCPUs (AMD EPYC).", "HSE06-D3(BJ) single point of a molecule in the DFT code, with a search for lower electronic states (5 atoms): 10 s on one H100.", "ωB97M-V single point of a molecule in the DFT code, with a search for lower electronic states, 2 runs (5 atoms): 13 to 16 s each on one H200.", "HSE06-D3(BJ) single point of a molecule in the DFT code, with a search for lower electronic states (5 atoms): 14 s on one H200."]}